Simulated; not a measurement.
{"formula": "Sc4WRu5", "space_group": "P4/mmm", "property": "orbital make-up of the electronic states", "method": {"name": "r²SCAN, with Löwdin's projections of the states", "program": "our DFT code", "known_error": "In our tests on 61 crystals, our DFT code and VASP agreed within 0.05 eV on a centre and 1 point on a share nine times in ten, but another choice of orbitals often changes a share by 10 to 60% of itself, and typically moves a centre by 0.1 eV, or by 0.3 for an early metal's d and 0.7 for a metal's p."}, "notes": ["Our DFT code projects the states on free atoms' orbitals, made orthogonal by Löwdin's method, and our own script averages over energy, so counts and shares are approximate.", "A shell's centre is the mean energy of the middle 80% of its filled states, over all its element's atoms, and its marks are the means around their 10% and 90% points. Its count includes its share of the bonds, so a formally empty shell has one too.", "Energies are from the Fermi level, and states are counted down to −12 eV, or −17 for Sc 3d and W 5d. A shell may have gaps between its marks, so its centre is a mean and needn't be a level. Weight in a distant band can pull a mark far out, and the centre too.", "Densities of states are of both spins, and are converged to about 5%, except beside narrow peaks and in dips. Those at the Fermi level are averaged over about 0.1 eV, so beside a steep edge they take in its tail.", "The rest of the states lies in shells that aren't named, such as most elements' outer s, or in no orbital, as between the atoms. Most metals' empty p shells aren't projected on, so their neighbours' counts and shares take in part of that weight.", "The d shell of Sc is wide enough to take in part of the neighbours' states, so its weight in the filled states and at the Fermi level can be too high.", "These states are calculated without spin–orbit coupling, which would split W 5d."], "structure": {"cell": {"a": 3.155, "c": 16.071}, "sites": [["Sc", "2g", 0, 0, 0.2033], ["Sc", "2g", 0, 0, 0.4005], ["W", "1a", 0, 0, 0], ["Ru", "1d", 0.5, 0.5, 0.5], ["Ru", "2h", 0.5, 0.5, 0.0912], ["Ru", "2h", 0.5, 0.5, 0.297]], "relaxed_in": "r²SCAN", "starting_structure": "a calculated one from the Alexandria database"}, "values": {"filled_shells": {"Sc 3d": {"electrons_per_atom": 1.8, "centre_eV": -1.95, "lower_mark_eV": -3.5, "upper_mark_eV": -0.5}, "W 5d": {"electrons_per_atom": 4.7, "centre_eV": -3.76, "lower_mark_eV": -5.3, "upper_mark_eV": -1.1}, "Ru 4d": {"electrons_per_atom": 7.5, "centre_eV": -2.18, "lower_mark_eV": -4.1, "upper_mark_eV": -0.7}}, "states_at_the_fermi_level_per_eV_per_atom": 0.49, "mean_states_per_eV_per_atom_in_ranges_from_the_fermi_level": {"−1.5 to 0 eV": 1.09, "−0.3 to 0 eV": 0.56, "0 to 0.3 eV": 0.41, "0 to 1.5 eV": 0.59}, "shares_at_the_fermi_level_percent": {"Ru 4d": 41, "Sc 3d": 23, "W 5d": 15, "the rest": 21}, "states_at_the_fermi_level_per_eV_per_atom_of_its_element": {"Sc 3d": 0.28, "W 5d": 0.76, "Ru 4d": 0.4}}, "ground_state": {"method": "r²SCAN", "program": "our DFT code", "energy_above_hull_meV_per_atom": 70, "magnetic_order": "none"}, "notes_on_the_results": {"notes": ["Within 1.5 eV of the Fermi level the density of states, per eV and atom and averaged over about 0.1 eV, is highest (1.59) at the lower end of that range. Within 1.5 eV of the Fermi level it is lowest (0.38) at +0.20 eV."]}, "run_times": {"this_property": ["Our DFT code, r²SCAN single point with density of states (10 atoms, 363 k-points, 1,764-point k-mesh for the density of states): 33 s on 16 vCPUs (AMD EPYC)."]}}